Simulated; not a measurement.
{"formula": "LaCo4Ga8", "space_group": "I4/mmm", "property": "relaxed structure and formation energy", "method": {"name": "r²SCAN", "program": "dft", "known_error": "On magnetic metals in our tests, it missed measured formation enthalpies by 0.08 eV per atom and volumes by 2% on average. Its competing phases and elements may have used any of our builds. Put on one zero, their energies agreed within 0.13 meV per atom in nine of ten, but about one magnetic run in fifty ended in another state."}, "notes": ["A learned potential took the relaxation's first steps, and DFT finished it. No distortion of lower symmetry was looked for, except any that an order of spins or orbitals brings, so the crystal may be unstable against one.", "The hull is built from a list of measured and predicted phases of these elements, in the same method. Most of those were relaxed by a learned potential and then loosely by DFT, which in a few left the potential's cell as it was.", "In our tests the cohesive energies of 22 transition metals missed by 0.4 eV per atom on average, and a compound carries its elements' errors in proportion.", "The states at the Fermi level are averaged over about 0.1 eV.", "A label such as Ga1 counts that element's sites, in the structure's order.", "The formation energy is relative to double hcp La, ferromagnetic fcc Co (lower in r²SCAN than its usual form) and α-Ga.", "Our list of phases has no other structure of this formula, so none was compared.", "r²SCAN puts the magnetic metals Cr, Fe and Co too low in energy beside many of their compounds, so one that has been made can seem unstable, most of all where that element is among its competing phases. In our tests, the formation energies of CoSb, Co₂P, Zr₂Co, HfCo₂, FeGe, FeSi and Cr₃Si lay about 0.1 to 0.2 eV per atom above measured ones, but those of Pt's alloys with Cr or Fe (CrPt₃, FePt, FePt₃ and Fe₃Pt) lay about as far below.", "r²SCAN can give a metal moments that are too large, or that the real one lacks, and can choose the wrong order."], "caution": "Some of these results are doubtful; see the notes after them.", "values": {"formation_energy_eV_per_atom": -0.269, "energy_above_hull_meV_per_atom": 76, "cohesive_energy_eV_per_atom": 3.77, "band_gap_eV": 0.0, "states_at_fermi_level_per_eV_per_atom": 0.52, "unenhanced_sommerfeld_coefficient_mJ_per_K2_per_mol_of_atoms": 1.22, "density_g_per_cm3": 7.97, "volume_Å3_per_atom": 14.95, "magnetic_order": "ferromagnetic", "kind_of_order_is_decided_in_this_method": false, "net_moment_μB_per_formula_unit": 5.37, "dimensions_of_bonding": 3, "is_polar": false, "nearest_neighbours_Å": {"Co–Co": 2.53, "Co–Ga": 2.54, "La–Ga": 3.04}, "neighbours": {"La": "12 Ga (4 at 3.04 and 8 at 3.24 Å) and 8 Co at 3.35 Å", "Co": "2 Co at 2.53 Å, 8 Ga (4 at 2.54 and 4 at 2.67 Å) and 2 La at 3.35 Å [icosahedron]", "Ga1": "4 Co at 2.67 Å, 9 Ga (5 at 2.69 to 2.73 and 4 at 3.16 Å) and 1 La at 3.04 Å", "Ga2": "4 Co at 2.54 Å, 6 Ga (2 at 2.72, 2 at 2.73 and 2 at 2.86 Å) and 2 La at 3.24 Å [distorted icosahedron]"}, "lowest_mixture_of_other_formulas": [{"formula": "CoGa", "space_group": "Pm-3m", "share_of_atoms": 0.41, "formation_energy_eV_per_atom": -0.189, "structure_is_from": "the Materials Project"}, {"formula": "CoGa2", "space_group": "P4/mmm", "share_of_atoms": 0.308, "formation_energy_eV_per_atom": -0.204, "structure_is_by_analogy": true}, {"formula": "La3Ga8", "space_group": "Immm", "share_of_atoms": 0.282, "formation_energy_eV_per_atom": -0.727, "structure_is_from": "Alexandria"}], "energy_above_that_mixture_meV_per_atom": 76}, "structure": {"cell": {"a": 8.767, "c": 5.057}, "sites": [["La", "2a", 0, 0, 0], ["Co", "8f", 0.25, 0.25, 0.25], ["Ga", "8i", 0.3465, 0, 0], ["Ga", "8j", 0.2694, 0.5, 0]], "relaxed_in": "r²SCAN", "before_relaxation": {"source": "a calculated one from the Alexandria database", "space_group": "I4/mmm", "cell": {"a": 8.648, "c": 5.188}, "sites": [["La", "2a", 0, 0, 0], ["Co", "8f", 0.25, 0.25, 0.25], ["Ga", "8i", 0.3437, 0, 0], ["Ga", "8j", 0.2732, 0.5, 0]]}}, "notes_on_the_results": {"notes": ["The magnetic order is undecided, since the lowest states are too close to rank with confidence."]}, "run_times": {"relaxation_and_ground_state": ["The learned potential PET-OMat, first guess at the structure, which DFT may not use (13 atoms): 16 s on 4 vCPUs (AMD EPYC).", "r²SCAN single point, 3 runs (13 atoms): from 12 s (45 k-points, spin-polarised) to 26 s (256 k-points, spin-polarised, light settings) on 4 vCPUs (Intel Xeon), summing to 50 s.", "r²SCAN single point, 12 runs (spin-polarised): from 19 s (13 atoms, 256 k-points, light settings) to 68 s (26 atoms, 128 k-points, light settings) on 16 vCPUs, summing to 6.7 min.", "r²SCAN relaxation, 6 runs: from 12 s (13 atoms, 180 k-points, 6 steps) to 56 s (13 atoms, 180 k-points, spin-polarised, 11 steps) on 16 vCPUs, summing to 3.6 min.", "r²SCAN single point with band energies (13 atoms, 500 k-points, bands at 140 k-points, spin-polarised): 41 s on 16 vCPUs (Intel Xeon).", "Together these used 3.0 vCPU-hours."]}}